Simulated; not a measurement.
{"reaction": "AsH2(OSiMe3) → AsH + SiMe3(OH)", "what": "Reductive elimination of H–OSiMe3 from (trimethylsiloxy)arsine, in the gas", "ligands": {"OSiMe3": "trimethylsiloxo"}, "about": "Each species is calculated as one uncharged molecule in vacuum, in its lowest form found, whatever its form in a real solid, liquid or vapour. Molecules are chosen to fill series, and some have never been made.", "series": ["Reductive elimination of H–OSiMe3 from MH2(OSiMe3), in the gas", "Reductive elimination of H–X from AsH2X, in the gas"], "method": {"program": "The DFT code, in Gaussian basis sets, with all electrons and scalar relativity (X2C).", "structures": "Shapes, conformers and spins were searched with the learned potential OrbMol-v2. The lowest few of each spin were then relaxed in PBE0-D3(BJ), which also gave the harmonic vibrations. That used x2c-TZVPPall on C and H, and the energies' basis on other atoms.", "energies": "Single points on those structures, each with a search for lower electronic states, in x2c-TZVPPall (quadruple zeta from K on) with added diffuse functions, and with no counterpoise correction. Open shells are unrestricted, and so is a singlet where that lowers it. Each species has the spin that is lowest in ωB97M-V, which is the main method. ωB97M(2) is a double hybrid.", "CCSD(T)": "On restricted Hartree–Fock orbitals, in x2c-TZVPPall, plus MP2's change on going to x2c-QZVPPall with added diffuse functions. Hf to Hg instead have cc-pwCVTZ-PP and cc-pwCVQZ-PP, with core potentials. The valence is correlated, with any shells just under it, and the rest is frozen. It isn't extrapolated to a complete basis.", "thermal_terms": "An ideal gas at 1 bar, of rigid rotors with PBE0-D3(BJ)'s unscaled harmonic vibrations. The entropy of modes under about 100 cm⁻¹ is damped by Grimme's formula. Only one conformer counts, so entropies and free energies of floppy molecules are rough. All the methods share these terms, and the spin–orbit shift.", "charges_and_bond_orders": "Intrinsic charges and spin populations come from the DFT code's own form of intrinsic atomic orbitals, and bond orders are Wiberg–Mayer indices in similar orbitals.", "spin_orbit_coupling": "Only degenerate radicals' first-order lowering is counted, from their PBE0 orbitals, or for a free atom from the DFT code's built-in PBE atom."}, "check_against_measurements": "This reaction counts as unchecked, as the check had too few cases like it. On 16 measured enthalpies of reductive elimination (of H2, CH4, SiH4 or a halogen, mostly from groups 13 and 14), ωB97M-V is off by a mean of 11 kJ/mol (3.7%), and passes the marks that were set beforehand.", "check_of_the_search": "Of 139 random reactions that were searched again, with 2.5 times the effort and other random starts, 0 of 263 species and 2 of 32 saddles came out over 4 kJ/mol lower. The largest fall in a barrier was 41 kJ/mol (13%). The reaction enthalpies moved by a mean of 0.1 kJ/mol (0.04%). That leaves out 1 whose repeat hadn't ended.", "products_less_reactants": {"enthalpy_at_298_K_kJ_per_mol": {"ωB97M-V": 131.3, "PBE0-D3(BJ)": 132.7, "r²SCAN-D4": 132.5, "ωB97M(2)": 139.2, "CCSD(T)": 128.1}, "agreement": "The 5 values agree on its sign. They span 11 kJ/mol, or 8% of ωB97M-V's.", "its_parts_kJ_per_mol": {"ωB97M-V electronic energy": 131.8, "spin–orbit shift": -0.7, "PBE0-D3(BJ) zero-point energy": -3.7, "heating to 298 K": 3.9}, "PBE0-D3(BJ)_entropy_at_298_K_J_per_mol_K": 147, "ωB97M-V_Gibbs_energy_at_1_bar_kJ_per_mol": {"298 K": 87, "500 K": 56, "700 K": 24}, "D3(BJ)_dispersion's_part_of_PBE0's_value_kJ_per_mol": 10.8}, "barrier": {"path": "One step, in the reactant's spin, in which a hydrogen moves from the centre to the ligand, which leaves. No other mechanism was searched, and one may be faster. No saddle in the product's spin was searched, nor the crossing to it, so the real rate may be higher or lower by powers of ten.", "search": "It's the lowest found in 24 tries with the learned potential OrbMol-v2, refined in PBE0-D3(BJ). Only the potential's own saddle, which lies close by, was followed downhill to both sides.", "check_against_measurements": "This reaction counts as unchecked, as the check had too few cases like it. A check on 9 measured activation energies (of β-hydride elimination from alkyls of B, Al and Ga, and of the decay of SiH4, Si2H6 and GeH4) missed its marks, as only 5 gave a saddle in PBE0. With ωB97M-V added for such saddles, 9 of the same cases give one, and ωB97M-V is off by a mean of 10 kJ/mol (6.3%), and most on Si2H6, whose saddle lies under its products. Its changes between like molecules are 83% off, and too few are clear for a verdict.", "notes": ["The saddle is a singlet, and leads to products of that spin or to their complex. Reaching the triplet product needs a change of spin, and a saddle in that spin may lie lower."], "from_the_separate_reactants_to_the_saddle_without_tunnelling": {"enthalpy_at_298_K_kJ_per_mol": {"ωB97M-V": 215.6, "PBE0-D3(BJ)": 209.7, "r²SCAN-D4": 205.4, "ωB97M(2)": 216.8, "CCSD(T)": 213.7}, "agreement": "The 5 values agree on its sign. They span 11 kJ/mol, or 5% of ωB97M-V's.", "its_parts_kJ_per_mol": {"ωB97M-V electronic energy": 223.6, "spin–orbit shift": 0.0, "PBE0-D3(BJ) zero-point energy": -7.9, "heating to 298 K": -0.1}, "PBE0-D3(BJ)_entropy_at_298_K_J_per_mol_K": 0, "ωB97M-V_Gibbs_energy_at_1_bar_kJ_per_mol": {"298 K": 216, "500 K": 216, "700 K": 216}, "D3(BJ)_dispersion's_part_of_PBE0's_value_kJ_per_mol": -0.2}, "saddle_in_PBE0-D3(BJ)": {"imaginary_wavenumber_cm⁻¹": 1545, "breaking": [{"bond": "As–H", "length_Å": 1.662, "order": 0.58}, {"bond": "As–O", "length_Å": 2.014, "order": 0.73}], "forming": [{"bond": "O–H", "length_Å": 1.256, "order": 0.34}], "moving_hydrogen's_intrinsic_charge_e": 0.26, "centre's_intrinsic_charge_e": 0.08, "atoms_Å": "As 0.000 0.000 0.000; H -1.264 -0.063 0.858; H -0.813 -0.685 -1.278; C -2.270 2.860 -0.641; Si -2.498 1.309 -1.645; C -2.871 1.687 -3.429; C -3.817 0.212 -0.913; O -1.025 0.492 -1.663; H -1.497 3.496 -1.077; H -3.200 3.434 -0.608; H -1.981 2.633 0.387; H -2.947 0.768 -4.014; H -3.818 2.224 -3.521; H -2.087 2.305 -3.870; H -3.603 -0.043 0.127; H -4.785 0.719 -0.940; H -3.912 -0.718 -1.478"}}, "rates": {"method": "Transition-state theory for this one path, with no tunnelling or recrossing. It's capped where the step or its reverse would outrun the collisions of hard spheres 5 Å across. No saddle in the product's spin was searched, nor the crossing to it, so the real rate may be higher or lower by powers of ten. It's the forward rate alone, in the high-pressure limit, so a small molecule at a reactor's pressure can be far slower, and a surface far faster. The rates aren't checked against measurements, and an error of 10 kJ/mol changes one 8-fold at 300 °C. The methods share their entropies, whose error can be tenfold too, and isn't in the spread.", "200 °C": {"log10_of_the_rate_per_s": {"ωB97M-V": -10.8, "PBE0-D3(BJ)": -10.2, "r²SCAN-D4": -9.7, "ωB97M(2)": -10.9, "CCSD(T)": -10.6}, "spread_across_methods_in_powers_of_ten": 1.3, "in_ωB97M-V": {"set_by": "the saddle", "ΔH_kJ_per_mol": 215, "log10_of_the_prefactor_of_exp(−ΔH/RT)_per_s": 13.0}}, "300 °C": {"log10_of_the_rate_per_s": {"ωB97M-V": -6.6, "PBE0-D3(BJ)": -6.0, "r²SCAN-D4": -5.7, "ωB97M(2)": -6.7, "CCSD(T)": -6.4}, "spread_across_methods_in_powers_of_ten": 1.0, "in_ωB97M-V": {"set_by": "the saddle", "ΔH_kJ_per_mol": 215, "log10_of_the_prefactor_of_exp(−ΔH/RT)_per_s": 13.0}}, "400 °C": {"log10_of_the_rate_per_s": {"ωB97M-V": -3.6, "PBE0-D3(BJ)": -3.1, "r²SCAN-D4": -2.8, "ωB97M(2)": -3.7, "CCSD(T)": -3.4}, "spread_across_methods_in_powers_of_ten": 0.9, "in_ωB97M-V": {"set_by": "the saddle", "ΔH_kJ_per_mol": 215, "log10_of_the_prefactor_of_exp(−ΔH/RT)_per_s": 13.1}}}, "species": [{"species": "AsH2(OSiMe3)", "name": "(trimethylsiloxy)arsine", "formula": "C3H11AsOSi", "spin": "singlet", "starts_relaxed": {"by the learned potential": 32, "by DFT, until clearly higher": 3}, "in_PBE0-D3(BJ)": {"bonds_to_the_centre": [{"ligand": "H", "count": 2, "distances_Å": {"As–H": 1.533}, "bond_order": 0.95, "relaxed_force_constant_N_per_m": 262, "ligand's_intrinsic_charge_e": -0.05}, {"ligand": "OSiMe3", "count": 1, "distances_Å": {"As–O": 1.78}, "bond_order": 0.83, "relaxed_force_constant_N_per_m": 360, "ligand's_intrinsic_charge_e": -0.41}], "angles_degrees": {"H–As–H": [90], "H–As–O": [98, 99]}, "centre's_charge_e": {"intrinsic": 0.52, "Bader": 1.2}, "dipole_moment_D": 1.06, "highest_filled_level_eV": -7.54, "orbital_gap_eV": 7.0, "zero_point_energy_kJ_per_mol": 343.5, "entropy_at_298_K_J_per_mol_K": 431, "strongest_harmonic_infrared_bands_[cm⁻¹,km/mol]": [[859, 191], [936, 457], [1274, 131], [2115, 124], [2128, 142]], "atoms_Å": "As 0.000 0.000 0.000; H 0.267 1.307 0.756; H -1.127 -0.341 0.985; C -2.211 2.994 -0.103; Si -2.404 1.535 -1.254; C -2.721 2.104 -2.999; C -3.789 0.434 -0.656; O -0.991 0.666 -1.320; H -1.371 3.625 -0.403; H -3.114 3.610 -0.116; H -2.043 2.676 0.928; H -2.803 1.251 -3.676; H -3.650 2.676 -3.062; H -1.908 2.740 -3.354; H -3.602 0.063 0.354; H -4.735 0.980 -0.637; H -3.913 -0.429 -1.315"}}, {"species": "AsH", "name": "arsenic monohydride", "formula": "HAs", "spin": "triplet", "⟨S²⟩_in_ωB97M-V": 2.004, "spins_tried": ["singlet", "triplet"], "starts_relaxed": {"by the learned potential": 18, "by DFT, until clearly higher": 2}, "in_PBE0-D3(BJ)": {"bonds_to_the_centre": [{"ligand": "H", "count": 1, "distances_Å": {"As–H": 1.528}, "bond_order": 1.0, "relaxed_force_constant_N_per_m": 274, "ligand's_intrinsic_charge_e": -0.01}], "centre's_charge_e": {"intrinsic": 0.01, "Bader": 0.28}, "centre's_intrinsic_spin_population": 2.05, "dipole_moment_D": 0.14, "highest_filled_level_eV": -6.99, "orbital_gap_eV": 4.14, "zero_point_energy_kJ_per_mol": 12.9, "entropy_at_298_K_J_per_mol_K": 208, "strongest_harmonic_infrared_bands_[cm⁻¹,km/mol]": [[2162, 119]], "atoms_Å": "As 0.000 0.000 0.000; H -1.428 -0.419 0.349"}}, {"species": "SiMe3(OH)", "name": "trimethylsilanol", "formula": "C3H10OSi", "smiles": "C[Si](C)(C)O", "spin": "singlet"}], "run_times": ["search over shapes, conformers and spins, with the learned potential OrbMol-v2, 3 runs (2 to 17 atoms): 13 to 85 s each on 4 vCPUs (AMD EPYC).", "PBE0-D3(BJ) relaxations and vibrations, in the DFT code (17 atoms): 160 s on 8 vCPUs (AMD EPYC).", "single points in four functionals, with PBE0's charges and bond orders, in the DFT code, 2 runs (17 atoms): 89 to 150 s each on 8 vCPUs (AMD EPYC).", "PBE0-D3(BJ) relaxations and vibrations, in the DFT code, 2 runs (2 to 15 atoms): 11 to 84 s each on 4 vCPUs (AMD EPYC).", "single points in four functionals, with PBE0's charges and bond orders, in the DFT code, 2 runs (2 to 15 atoms): 10 to 85 s each on 4 vCPUs (AMD EPYC).", "CCSD(T) in a triple-zeta basis, and MP2 in a quadruple-zeta one, in the DFT code, 3 runs (15 to 17 atoms): 52 to 212 s each on 16 vCPUs (AMD EPYC).", "CCSD(T) in a triple-zeta basis, and MP2 in a quadruple-zeta one, in the DFT code (2 atoms): 4 s on 4 vCPUs (AMD EPYC).", "search for the saddle point, with the learned potential OrbMol-v2 (17 atoms): 265 s on 4 vCPUs (AMD EPYC).", "PBE0-D3(BJ) saddle search and vibrations, in the DFT code (17 atoms): 116 s on 8 vCPUs (AMD EPYC)."]}